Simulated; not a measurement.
{"formula": "SnGeTe2", "space_group": "Pm", "property": "lattice thermal conductivity", "of": {"temperature_K": 600}, "method": {"name": "the phonons' Boltzmann equation with three-phonon, four-phonon and isotope scattering, and wave-like tunnelling between branches, on forces from r²SCAN+rVV10", "program": "The DFT code, phono3py 4.13 and FourPhonon 1.3, with our own scripts for the force constants", "known_error": "In our tests near 300 K, some in PBEsol, crystals that were too anharmonic for this method or had imaginary modes came out at 0.3 to 4 times the measured value."}, "notes": ["The conductivity is the ordered model's. Scattering by disorder is left out, so the disordered alloy's may be several times lower, above all where it mixes unlike masses.", "Wavevectors q are in the reciprocal axes of the conventional cell.", "The values leave out spin–orbit coupling.", "The remaining notes are on the crystal's structure and ground state.", "With spin–orbit coupling a gap in r²SCAN+rVV10 is usually too narrow, so it needn't be nearer the real one than the gap without."], "caution": "Some of these results are doubtful; see the notes after them.", "values": {"conductivity_W_per_m_K": null}, "structure": {"cell": {"a": 4.478, "b": 4.32, "c": 6.234, "beta": 92.43}, "sites": [["Sn", "1a", 0, 0, 0], ["Ge", "1b", 0.4589, 0.5, 0.5198], ["Te", "1a", 0.0429, 0, 0.4858], ["Te", "1b", 0.5253, 0.5, 0.9706]], "relaxed_in": "r²SCAN+rVV10", "starting_structure": "an ordered model of a disordered alloy, made by putting other elements into a structure from the Materials Project or the Crystallography Open Database and relaxing it with the learned potential PET-OMat"}, "ground_state": {"method": "r²SCAN+rVV10", "program": "dft", "energy_above_hull_meV_per_atom": 34, "magnetic_order": "none"}, "notes_on_the_results": {"notes": ["The conductivity isn't settled, since in displacements as large as thermal motion's at 600 K the cubic forces are 33.6% of the harmonic ones, and we trust force constants of the lattice at rest only up to 30%. Its phonons' widths are on average 5.9% of their frequencies. The fitted force constants give no imaginary phonon.", "The solution itself came to 1.17 W/(m K), as a mean over directions. That and the figures below may be far off, and count as no values. In our tests, crystals that were too anharmonic mostly came out at 0.4 to 0.9 times their measured conductivities, but CuI at 4 times. The force constants were fitted to the forces in 250 randomly displaced supercells, without the long-range forces of Born charges, which couldn't be calculated.", "By direction, the solution came to 1.04 W/(m K) along a, 1.40 along b and 1.06 along c, and its principal values are 0.99, 1.12 and 1.40. The lowest lies 40° from a.", "The heat capacity is 1.37 MJ/(m³ K). In displacements as large as classical thermal motion's, the cubic forces are 34% of the harmonic ones. The strongest bonds set that figure, which says little of a loosely held atom. Over all the modes, most of which carry little heat, the phonons' widths are on average 5.9% of their frequencies, and would be 3.9% without four-phonon scattering. Four-phonon collisions make 22% of the scattering of those that carry the heat.", "Half of the heat is carried by phonons below 46 cm⁻¹, and nine tenths below 104, in a spectrum that reaches 163. Half is carried by free paths of over 4.0 nm, in modes that hold 6.2% of the heat capacity. Half is carried by phonons that are faster than 1.6 km/s, and half by those that live longer than 2.7 ps. These medians follow whichever modes still carry the heat, so more scattering can raise them.", "By frequency, in steps of 20 cm⁻¹ from zero, the shares of the heat are 14, 27, 25, 17, 6, 5 and 3%, with 3% above 140. By branch, counted from the lowest at each wavevector, the first 6 carry 26, 20, 17, 8, 9 and 9%, and the other 6 together 11%.", "These are the 8 modes with the largest shares of the heat on this mesh of 3,757 wavevectors, each with its number of equivalent wavevectors, its frequency, speed and lifetime, and their joint share: branch 3 at q = (0, 1/17, 1/13), ×4, 19 cm⁻¹, 3.0 km/s, 21 ps, 1.1%; branch 3 at q = (0, 1/17, 0), ×2, 16 cm⁻¹, 3.5 km/s, 21 ps, 0.9%; branch 1 at q = (0, 1/17, 0), ×2, 5 cm⁻¹, 1.2 km/s, 82 ps, 0.5%; branch 1 at q = (0, 0, 1/13), ×2, 6 cm⁻¹, 1.5 km/s, 59 ps, 0.4%; branch 3 at q = (1/17, 0, 1/13), ×2, 18 cm⁻¹, 3.0 km/s, 16 ps, 0.4%; branch 3 at q = (1/17, 1/17, 0), ×4, 25 cm⁻¹, 3.7 km/s, 5.0 ps, 0.4%; branch 3 at q = (1/17, 0, 0), ×2, 13 cm⁻¹, 3.0 km/s, 13 ps, 0.4%; branch 2 at q = (1/17, 1/17, 0), ×4, 9 cm⁻¹, 1.5 km/s, 29 ps, 0.4%. The modes nearest Γ also stand for the longer waves that the mesh misses, so their shares, and those of the lowest frequencies, depend on the mesh. The four-phonon rates are sampled at random, so the lifetime and share of a mode that is scattered mostly that way can be far off.", "It would be 33% higher without four-phonon scattering, the same with one isotope of each element, and 4% lower by relaxation times, which treat every collision as resisting the flow. Tunnelling between modes gives 12% of it, or 0.14 W/(m K), which is left out of the shares of the heat above. Tunnelling isn't calculated again for any figure in grains, with one isotope or without four-phonon scattering. Our own correction for the longest sound waves, which phono3py's mesh samples poorly, gives 3% of the conductivity. In grains of 100 nm, whose walls scatter every phonon, it is 1.09 W/(m K), or 93% as much.", "At 600 K its phonons are strongly damped. Heat then also shifts their frequencies, which is left out, and can change the value by a third or more.", "A separate calculation of its harmonic spectrum, by frozen waves, found no imaginary mode at its own wavevectors.", "The remaining notes are on the crystal's structure and ground state.", "In r²SCAN+rVV10, a gap as narrow as this crystal's is often half the real one, or less."]}, "run_times": {"this_property": ["Drawing of randomly displaced supercells: 1 s on 4 vCPUs (AMD EPYC).", "r²SCAN+rVV10 single point, 254 runs: from 7 s (16 atoms, 3×3×3 k-mesh) to 52 s (28 atoms, 30 k-points) on 16 vCPUs, summing to 64 min.", "phono3py and FourPhonon, phonon Boltzmann transport with three-phonon scattering and randomly sampled four-phonon processes, after a fit of force constants to given forces (4 atoms, 3,757 three-phonon q-points): 6.2 min on 16 vCPUs (Intel Xeon).", "Together these used 19 vCPU-hours."]}}